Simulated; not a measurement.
{"formula": "Na5LiMn2(CO3)2(PO4)2", "space_group": "Pm", "property": "magnetic ground state among collinear orders", "method": {"name": "r²SCAN+U (U = 1.7 eV on Mn)", "program": "dft", "known_error": "On oxides and halides with a U in our tests, it told rightly whether a magnet has a net moment or is an antiferromagnet in 158 of 184, missed measured ordered moments by 0.3 μB on average, and gave an order to 10 of 11 that really have none. Its competing phases and elements may have used any of our builds. Put on one zero, their energies agreed within 0.13 meV per atom in nine of ten, but about one magnetic run in fifty ended in another state."}, "notes": ["The moments are spins alone, and a site's is that within a sphere whose radius is about 0.4 of its atom's shortest bond.", "A label such as Mn1 counts that element's sites, in the structure's order.", "In our tests on oxides of divalent Mn or Ni, the gap in r²SCAN with a U was mostly too narrow, by up to 1.8 eV."], "caution": "Some of these results are doubtful; see the notes after them.", "structure": {"cell": {"a": 5.081, "b": 6.744, "c": 8.894, "beta": 90.98}, "sites": [["Na", "1a", 0, 0, 0], ["Na", "2c", 0.0194, 0.2515, 0.6626], ["Na", "2c", 0.5102, 0.2502, 0.1696], ["Li", "1b", 0.5349, 0.5, 0.8069], ["Mn", "1a", 0.5419, 0, 0.5549], ["Mn", "1b", 0.9876, 0.5, 0.282], ["C", "1a", 0.4987, 0, 0.8541], ["C", "1b", 0.0492, 0.5, 0.9629], ["P", "1a", 0.054, 0, 0.3267], ["P", "1b", 0.4742, 0.5, 0.5084], ["O", "1a", 0.2929, 0, 0.7671], ["O", "1a", 0.3587, 0, 0.3422], ["O", "1a", 0.4744, 0, 0.9974], ["O", "1a", 0.7279, 0, 0.7945], ["O", "1a", 0.9406, 0, 0.4858], ["O", "1b", 0.1495, 0.5, 0.8311], ["O", "1b", 0.1705, 0.5, 0.4909], ["O", "1b", 0.2064, 0.5, 0.079], ["O", "1b", 0.59, 0.5, 0.3494], ["O", "1b", 0.7977, 0.5, 0.9799], ["O", "2c", 0.5609, 0.3186, 0.6027], ["O", "2c", 0.9664, 0.1837, 0.235]], "relaxed_in": "r²SCAN+U (U = 1.7 eV on Mn)", "starting_structure": "a calculated one from the Materials Project"}, "values": {"magnetic_order": "antiferromagnetic", "kind_of_order_is_decided_in_this_method": true, "net_moment_μB_per_formula_unit": 0.0, "site_moments_μB": {"Mn1": [4.2, -4.2], "Mn2": [4.15, -4.15]}, "list_of_orders": [{"order": "the ground state's order (spins opposed in half of the Mn1–Mn2 pairs at 4.75 Å, half at 5.00 Å, all of the Mn1–Mn1 pairs at 5.08 Å and half of the Mn1–Mn2 pairs at 7.60 Å)", "energy_meV_per_magnetic_atom": -2.7}, {"order": "spins opposed in none of the Mn1–Mn2 pairs at 4.75 Å, all at 5.00 Å, all of the Mn1–Mn1 pairs at 5.08 Å and all of the Mn1–Mn2 pairs at 7.60 Å", "energy_meV_per_magnetic_atom": -1.9}, {"order": "spins opposed in none of the Mn1–Mn2 pairs at 4.75 Å, all at 5.00 Å, all of the Mn1–Mn1 pairs at 5.08 Å and none of the Mn1–Mn2 pairs at 7.60 Å", "energy_meV_per_magnetic_atom": -1.9}, {"order": "spins opposed in all of the Mn1–Mn2 pairs at 4.75 Å, none at 5.00 Å, all of the Mn1–Mn1 pairs at 5.08 Å and all of the Mn1–Mn2 pairs at 7.60 Å", "energy_meV_per_magnetic_atom": -1.2}, {"order": "parallel spins", "energy_meV_per_magnetic_atom": 0}]}, "ground_state": {"method": "r²SCAN+U", "program": "dft", "energy_above_hull_meV_per_atom": 12}, "notes_on_the_results": {"notes": ["By their coarse meshes of k-points, the list's energies can be several meV off.", "Spins are opposed in half of the Mn1–Mn2 pairs at 4.75 Å and in half at 5.00 Å. The spins form alternating (110) layers, 4.1 Å apart.", "This is the lowest state found from ten collinear starts. The list's distances and energies, per Mn, are from rougher runs with fewer k-points, on the structure relaxed from parallel spins. With the full k-points, and relaxed only where that promised a gain, this state lies 2.7 meV per Mn below parallel spins. Relaxing this order promised next to no gain, so its structure is the one to which the parallel start relaxed. The list leaves out further states, from −1.5 up."]}}